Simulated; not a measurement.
{"formula": "Rb2SrMnI6", "space_group": "R-3", "property": "band gap", "method": {"name": "HSE06, without phonons or spin–orbit coupling, but for the values that name the coupling", "program": "dft"}, "notes": ["Whether the gap is direct is judged in the zone of the magnetic cell, which is twice as large as the crystal's primitive cell and folds its bands.", "Excitations within a partly filled d shell can absorb light far below this gap.", "That is with the moments along c, and is only an estimate, since a magnet's band edges may be other states in the two methods.", "The remaining notes are on the crystal's structure and ground state.", "r²SCAN+U+rVV10 can choose the wrong magnetic order, or give one to a crystal that really has none."], "caution": "The crystal's structure or ground state is in some doubt; see the notes after the results.", "values": {"band_gap_eV": 4.35, "gap_type": "indirect", "least_direct_gap_eV": 4.39, "band_gap_with_spin_orbit_eV": 4.17, "sizes_of_the_largest_moments_within_atomic_spheres_μB": {"Mn": 4.63}}, "structure": {"cell": {"a": 8.592, "c": 20.07}, "sites": [["Rb", "6c", 0, 0, 0.2634], ["Sr", "3a", 0, 0, 0], ["Mn", "3b", 0, 0, 0.5], ["I", "18f", 0.0232, 0.4316, 0.2483]], "relaxed_in": "r²SCAN+U+rVV10 (U = 1.7 eV on Mn)", "starting_structure": "a calculated one from the Alexandria database"}, "ground_state": {"method": "r²SCAN+U+rVV10", "program": "dft", "energy_above_hull_meV_per_atom": 43, "band_gap_eV": 3.75, "band_gap_with_spin_orbit_eV": 3.56, "magnetic_order": "antiferromagnetic"}, "notes_on_the_results": {"notes": ["The gap with spin–orbit coupling is HSE06's, less the 0.18 eV that the coupling takes from the gap in r²SCAN+U+rVV10 on this structure.", "The remaining notes are on the crystal's structure and ground state.", "The spins lie 8.3 Å or more apart and hardly couple, so they would be paramagnetic at all but the lowest temperatures.", "The ground state's band edges weren't searched for again with spin–orbit coupling, so its gap with that may be too wide."], "on_the_method": {"known_error": "We have no test on such salts of divalent manganese, and in our tests on ten ionic halides without moments, to which it gave 4 to 6 eV, HSE06 was 1.1 to 2.6 eV narrower than the measured band gap."}}, "run_times": {"this_property": ["HSE06 single point with band energies (20 atoms, 16 k-points, bands at 3 k-points, spin-polarised): 3.1 min on 32 vCPUs (Intel Xeon)."]}}